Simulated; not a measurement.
{"formula": "NiIr3Sb8", "space_group": "P2/m", "property": "plasma frequency and Fermi velocity", "method": {"name": "r²SCAN", "program": "The DFT code and BoltzTraP2 26.3.1", "known_error": "In our tests on 28 metals, its plasma frequencies missed the measured ones by 13% in the median and were mostly too high, most of all in the magnets Fe and FeSn, at 1.7 and 2.6 times the measured."}, "notes": ["BoltzTraP2 interpolated the bands from 1500 irreducible k-points. The sums over the Fermi surface are at 300 K, without spin–orbit coupling. The plasma frequency is Drude's, unscreened. All electrons are taken to have one mean free path λ, which isn't calculated. Correlations that make electrons heavier are left out."], "structure": {"cell": {"a": 5.412, "b": 3.806, "c": 13.036, "beta": 89.94}, "sites": [["Ni", "1a", 0, 0, 0], ["Ir", "1c", 0, 0, 0.5], ["Ir", "2n", 0.4985, 0.5, 0.7535], ["Sb", "2m", 0.2025, 0, 0.1776], ["Sb", "2m", 0.2057, 0, 0.6826], ["Sb", "2n", 0.2859, 0.5, 0.9345], ["Sb", "2n", 0.2963, 0.5, 0.4304]], "relaxed_in": "r²SCAN", "starting_structure": "a calculated one, made by putting other elements into a structure from the Materials Project or the Crystallography Open Database and relaxing it with the learned potential PET-OMat"}, "values": {"plasma_frequency_eV": 3.61, "rms_fermi_velocity_1e5_m_per_s": 6.07, "resistivity_times_mean_free_path_1e-16_ohm_m2": 23.8, "lowest_plasma_frequency_eV": 2.5, "highest_plasma_frequency_eV": 4.55, "resistivity_times_mean_free_path_along_best_axis_1e-16_ohm_m2": 14.9, "resistivity_times_mean_free_path_along_worst_axis_1e-16_ohm_m2": 48.2}, "ground_state": {"method": "r²SCAN", "program": "dft", "energy_above_hull_meV_per_atom": 49, "magnetic_order": "none"}, "notes_on_the_results": {"notes": ["The plasma frequency is 4.55 eV along b, 3.46 at 7° from a and 2.50 at 7° from the normal to the ab plane, with a root mean square of 3.61. On their own k-mesh, these sums have 0.30 states per eV and atom at the Fermi level.", "The resistivity times λ is 14.9 × 10⁻¹⁶ Ω m² along b, 26.0 at 3° from a and 48.2 at 3° from the normal to the ab plane, with a harmonic mean of 23.8."]}, "run_times": {"this_property": ["r²SCAN single point with band energies, 8 runs (12 atoms, 168 k-points): from 15 s (bands at 83 k-points) to 38 s (bands at 320 k-points) on 16 vCPUs, summing to 3.8 min.", "BoltzTraP2, band interpolation and Boltzmann transport, 4 runs (12 atoms, 9 bands): from 4 s (83 irreducible k-points) to 13 s (1,500 irreducible k-points) on 4 vCPUs (AMD EPYC), summing to 25 s.", "Together these used 62 vCPU-minutes."]}}